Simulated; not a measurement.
{"formula": "La6Co2In", "space_group": "C2/m", "property": "magnetic ground state among collinear orders", "method": {"name": "r²SCAN", "program": "our DFT code", "known_error": "On metals of V to Ni other than oxides and halides in our tests, it told rightly whether a magnet has a net moment or is an antiferromagnet in 82 of 96, made strong magnets' net moments 14% too large on average, and gave moments to 13 of 22 that have no magnetic order. Its competing phases and elements may have used any of our builds. Put on one zero, their energies agreed within 0.13 meV per atom in nine of ten, but about one magnetic run in fifty ended in another state."}, "notes": ["r²SCAN puts the magnetic metals Cr, Fe and Co too low in energy beside many of their compounds, so one that has been made can seem unstable, most of all where that element is among its competing phases."], "caution": "Some of these results are doubtful; see the notes after them.", "structure": {"cell": {"a": 11.223, "b": 4.997, "c": 9.185, "beta": 96.26}, "sites": [["La", "4i", 0.0994, 0, 0.3706], ["La", "4i", 0.2945, 0, 0.8805], ["La", "4i", 0.3978, 0, 0.32], ["Co", "4i", 0.255, 0, 0.6268], ["In", "2a", 0, 0, 0]], "relaxed_in": "r²SCAN", "starting_structure": "a calculated one from the Alexandria database"}, "values": {"magnetic_order": "none", "kind_of_order_is_decided_in_this_method": true, "net_moment_μB_per_formula_unit": 0.0}, "ground_state": {"method": "r²SCAN", "program": "our DFT code", "energy_above_hull_meV_per_atom": 65}, "repeats": [{"of": "relaxation and ground state", "report": ["VASP relaxed La₆Co₂In again in r²SCAN, from our DFT code's structure but with its own starting spins, with VASP's own PAW files and energies of the elements. Our DFT code's values are in brackets.", "It has space group C2/m, with a = 11.229 Å (11.223 Å), b = 4.980 Å (4.997 Å), c = 9.163 Å (9.185 Å), β = 96.14° (96.26°), and no atom shifted by more than 0.011 Å within the cell.", "Formation energy: −0.148 eV per atom (−0.150).", "Volume: 28.30 Å³ per atom (28.45).", "Gap: 0.00 eV (0.00)."], "run_times": {"this_calculation": ["VASP, r²SCAN single point, 3 runs (9 atoms, light settings): from 66 min (144 k-points) to 2.6 h (24 k-points, spin-polarised) on 4 vCPUs (AMD EPYC), summing to 4.9 h.", "VASP, r²SCAN single point, 9 runs: from 15 min (9 atoms, 200 k-points) to 5.1 h (18 atoms, 80 k-points, spin-polarised, light settings) on 16 vCPUs, summing to 23 h.", "The learned potential PET-OMat, finite-difference Hessian to precondition DFT's relaxation (9 atoms): 8 s on 4 vCPUs (AMD EPYC).", "VASP, r²SCAN relaxation (9 atoms, 100 k-points, 5 steps): 29 min on 16 vCPUs (AMD EPYC).", "VASP, r²SCAN single point, unfinished, 3 runs (18 atoms, spin-polarised): from 6.0 h (96 k-points, light settings) to 6.0 h (100 k-points) on 16 vCPUs (AMD EPYC), summing to 18 h.", "VASP, r²SCAN single point with band energies (9 atoms, 200 k-points, bands at 156 k-points): 47 min on 16 vCPUs (AMD EPYC).", "Together these used 698 vCPU-hours."]}}], "notes_on_the_results": {"notes": ["Another structure of this formula, one built by analogy with a form of Sm₆Co₂In, in space group Immm, lies 22 meV per atom below the crystal.", "No lower state came from starting with parallel or opposed spins. The first, coarse run had moments, which died in the relaxation."]}}